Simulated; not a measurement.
{"formula": "Y2NiPtSi4", "space_group": "Amm2", "property": "electric field gradients and quadrupole couplings", "method": {"name": "r²SCAN", "program": "our DFT code", "known_error": "These runs use's own PAW data, which differ from the ground state's."}, "notes": ["The gradients are for atoms at rest. Vzz is the tensor's principal value of largest size. A coupling is the size of eQVzz/h, for the isotope's tabulated quadrupole moment Q (Stone, IAEA, INDC(NDS)-0833, 2021). A site's number counts its element's sites in the structure's order.", "Spin–orbit coupling is left out, which can move the gradients at and beside Pt. In our tests it moved some heavy elements' by next to nothing, and Bi's in Bi₂Se₃ by over half.", "We haven't compared a gradient at Pt with measurement, so the known error doesn't cover it."], "caution": "Some of these results are doubtful; see the notes after them.", "values": {"sites": {"Y1": {"Vzz_1e21_V_per_m2": 3.99, "asymmetry": 0.02}, "Y2": {"Vzz_1e21_V_per_m2": 3.42, "asymmetry": 0.06}, "Ni": {"Vzz_1e21_V_per_m2": -1.03, "asymmetry": 0.18, "isotope": "61Ni", "quadrupole_coupling_size_MHz": 4.02, "highest_NQR_line_MHz": 2.02}, "Pt": {"Vzz_1e21_V_per_m2": 2.8, "asymmetry": 0.75, "Vzz_axis": "along b"}, "Si1": {"Vzz_1e21_V_per_m2": -3.2, "asymmetry": 0.35}, "Si2": {"Vzz_1e21_V_per_m2": 2.98, "asymmetry": 0.92}, "Si3": {"Vzz_1e21_V_per_m2": 2.14, "asymmetry": 0.6}, "Si4": {"Vzz_1e21_V_per_m2": -3.07, "asymmetry": 0.55}}}, "structure": {"cell": {"a": 4.044, "b": 4.04, "c": 16.731}, "sites": [["Y", "2a", 0, 0, 0], ["Y", "2b", 0.5, 0, 0.2057], ["Ni", "2a", 0, 0, 0.7764], ["Pt", "2b", 0.5, 0, 0.4244], ["Si", "2a", 0, 0, 0.3441], ["Si", "2a", 0, 0, 0.6413], ["Si", "2b", 0.5, 0, 0.5663], ["Si", "2b", 0.5, 0, 0.8436]], "relaxed_in": "r²SCAN", "starting_structure": "a calculated one from the Open Quantum Materials Database"}, "ground_state": {"method": "r²SCAN", "program": "our DFT code", "energy_above_hull_meV_per_atom": 11, "magnetic_order": "none"}, "notes_on_the_results": {"notes": ["At Pt, a coarser mesh of k-points changes the gradient by 15%.", "By Löwdin's projections in our DFT code, Pt's d orbitals hold 8.95 electrons, and dxy + dx²−y² − (dxz + dyz)/2 − dz² is 0.00, with z along the axis of Vzz. These counts move charge from anions to cations, so they compare only between sites with like neighbours, and to about 0.03 electron. A positive imbalance makes Vzz more positive, but uneven p orbitals, which aren't counted, often outweigh it.", "The gradient at Pt is what is left of large parts that cancel.", "The gradient at Ni is less sure than the known error says. In our repeats of gradients over 0.3 × 10²¹ V/m² that passed our other checks, our DFT code's and VASP's sizes differed by over a quarter at 17 of 48 sites of Ni, against 4% of the sites of most other elements.", "At Y1, Y2, Ni, Si1, Si2, Si3 and Si4, a coarser mesh of k-points may change the gradient by up to a quarter, or by 0.04 × 10²¹ V/m² where it is small.", "Where the asymmetry is near 1, Vzz's sign and axis say little."]}, "run_times": {"this_property": ["Our DFT code, r²SCAN single point with electric field gradients (8 atoms, 2,940 k-points): 1.9 min on 4 vCPUs (Intel Xeon).", "Our DFT code, r²SCAN single point with electric field gradients on a coarser k-mesh as a check (8 atoms, 1,440 k-points): 2.3 min on 4 vCPUs (Intel Xeon).", "Our DFT code, r²SCAN single point (8 atoms, 630 k-points): 40 s on 4 vCPUs (AMD EPYC).", "Together these used 20 vCPU-minutes."]}}